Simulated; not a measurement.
{"material": "amorphous SiO₂/largely crystalline HfO₂ with an oxide layer of 50% Mg and 50% Sm", "family": "dipole layers between amorphous silica and largely crystalline hafnia", "design": {"dopant": "Mg", "codopant": "Sm", "share": 50}, "added_cations_1e14_per_cm2": {"Mg": 3.63, "Sm": 3.63}, "method": "Learned potentials made this structure. NEP89 quenched the two films, and PET-MAD relaxed them, and then, with every mass set to 25 u, melted the middle of the stack at 5000 K, held it at 3200 K for 4.5 ps, cooled it to 1400 K in 9 ps and then to 100 K, and relaxed it. r²SCAN in our DFT code at 500 eV (PAW, Γ point, dipole correction) then relaxed it for up to 12 steps, towards 0.12 eV/Å. Atoms tagged 0 stayed where the potentials put them, and those tagged 2 moved as one body. The undoped stacks' and crystalline oxides' values were calculated beforehand in our DFT code, with the same PAW files. A threshold shift is the vacuum step of a blank, which is the same stack with a layer of HfO₂, less this stack's. The learned potential is poor for open 4f shells, so it melted Y in place of Sm, and only the DFT relaxation tells the two apart. There Sm is trivalent, with its 4f electrons held in the core, so their levels are left out of the gap.", "check_against_measurements": "This method missed its check: for six elements, differences between mean shifts were 0.32 V off, where 0.25 was allowed and predicting no change gives 0.44. That supports a large change's direction, and not its size. The other quantities are unchecked. No measured shift was compared for Sm.", "limits": "There is no silicon channel, gate metal or fixed charge, and the layer was put at the interface by hand. The potentials have no explicit long-range electrostatics. PET-MAD's energies favour large dipoles more than r²SCAN's do, so it probably exaggerates differences between layers. The slab's free faces can set its gap. The melt's height is fixed by an assumed volume for each oxide, which the added thickness mostly repeats.", "note": "This is one small glass. Its step scatters from glass to glass by 0.6 to 1.2 V, depending on the layer, so only the mean of many is a prediction. A state's shares are as our DFT code divides it among the atoms, and another division would give other shares.", "caution": "Some of these results are doubtful; see the notes after them.", "zero_of_the_shifts": "The blank only adds HfO₂ to HfO₂, which should shift nothing, yet its vacuum step lies 0.26 ± 0.05 V from that of the stack with no layer, for an unknown cause. So the zero of these shifts is unsure by about that much, and those from the blank were mostly more negative than the measured ones.", "threshold_shift_of_all_cells_V": {"mean": -0.436, "standard_error": 0.072, "cells": 128, "mean_from_the_stack_with_no_layer": -0.172}, "r2SCAN": {"vacuum_step_hafnia_less_silica_eV": -0.216, "slab_gap_eV": 4.263, "highest_filled_state_shares": {"O": 0.95, "Si": 0.0, "Hf": 0.04, "Sm": 0.0, "Mg": 0.0}, "lowest_empty_state_shares": {"O": 0.66, "Si": 0.2, "Hf": 0.03, "Sm": 0.05, "Mg": 0.07}, "threshold_shift_V": -0.752, "largest_force_left_eV_per_angstrom": 0.111, "dopants": {"Mg": {"effective_coordination_number": 3.95, "oxygen_bond_angstrom": 2.01, "share_of_its_oxygens_on_Si": 0.67, "share_of_its_oxygens_on_Hf": 0.25}, "Sm": {"effective_coordination_number": 5.72, "oxygen_bond_angstrom": 2.328, "share_of_its_oxygens_on_Si": 0.3, "share_of_its_oxygens_on_Hf": 0.78}}, "Si_O_Si_bridges": 42, "oxygens_on_one_Si": 12, "O_O_bonds": 0}, "structure_from_the_learned_potentials": {"cell_angstrom": [10.5, 10.5, 29.0], "elements": "O O O Si O O Si O O Si Si Si O O Si Si O Si O Si O Si Si Si O O Si O Si O O O Si Si O O Si O O Si O O Si O O O O O O O O O O Si O Si Si O O Si O O O O O O O O Si O O O O Hf Hf O O O O O O O O Hf Hf O O Hf O O O Hf O O O O Hf Hf O O O O Hf O Hf O O O Hf O Hf Hf O O O O O Hf Hf Hf O O O Hf Hf O O Hf O Hf O O O Hf O Hf O O O O Hf O Hf O O Sm O Sm O O O O Sm O O Mg O Mg Sm O Mg Mg", "tags": "011011110011110001000010000011011101011110111101000011001110011110001010212112212221211212111111112222111222212212111221122122111222221121122211111111111111111111", "positions_angstrom": [[9.99, 1.163, 5.468], [6.832, 1.257, 10.827], [9.857, 9.224, 16.018], [6.334, 0.602, 7.258], [9.923, 8.028, 9.454], [5.695, 6.165, 12.505], [6.731, 2.708, 11.56], [1.849, 10.335, 11.855], [8.33, 4.993, 7.961], [7.31, 4.896, 9.225], [0.109, 1.684, 9.351], [4.451, 8.498, 10.021], [5.608, 8.606, 11.236], [0.365, 2.813, 10.504], [10.016, 8.405, 7.849], [2.273, 7.023, 7.078], [2.165, 5.665, 6.18], [4.795, 7.402, 12.164], [5.89, 4.426, 8.544], [10.462, 2.546, 6.258], [2.137, 4.033, 8.25], [7.879, 7.685, 6.035], [10.104, 4.851, 14.088], [8.198, 4.75, 6.344], [9.816, 9.944, 7.348], [5.176, 10.099, 6.706], [4.969, 8.501, 6.928], [7.59, 0.715, 6.24], [7.178, 1.354, 14.28], [7.557, 6.457, 9.778], [8.616, 7.689, 7.473], [0.016, 6.282, 14.686], [0.889, 4.018, 11.445], [8.566, 7.667, 10.341], [2.608, 6.528, 8.603], [7.412, 3.878, 10.559], [9.007, 10.452, 6.023], [10.329, 4.616, 12.459], [2.297, 3.408, 12.264], [7.795, 0.301, 9.962], [10.245, 7.09, 17.613], [3.49, 7.952, 6.484], [9.91, 0.335, 15.679], [8.668, 7.349, 11.897], [9.205, 1.016, 9.766], [8.619, 0.987, 14.991], [8.546, 9.016, 5.271], [7.449, 2.431, 12.995], [6.987, 0.029, 8.623], [0.841, 7.789, 7.128], [8.214, 6.169, 5.501], [1.482, 3.083, 5.897], [3.701, 7.292, 10.896], [3.679, 3.146, 11.246], [6.249, 7.796, 6.19], [5.566, 3.624, 7.146], [2.485, 5.129, 9.403], [4.192, 8.205, 13.459], [1.306, 0.61, 9.387], [2.477, 4.132, 6.665], [10.492, 2.224, 7.84], [3.684, 4.424, 10.249], [3.335, 1.736, 10.578], [3.51, 9.78, 9.842], [2.23, 9.225, 15.915], [5.664, 2.043, 7.458], [4.088, 3.887, 6.517], [4.992, 8.235, 8.517], [2.475, 0.344, 10.491], [6.736, 4.058, 6.097], [1.288, 5.244, 10.477], [9.41, 3.754, 5.914], [3.6, 0.464, 21.715], [0.963, 8.956, 17.476], [2.188, 5.721, 22.2], [8.466, 4.852, 14.298], [7.529, 0.52, 18.025], [8.809, 2.222, 23.679], [8.811, 9.218, 23.68], [2.428, 5.725, 20.093], [1.073, 0.472, 21.914], [6.324, 3.973, 21.915], [0.751, 9.222, 23.726], [1.092, 5.681, 18.424], [10.104, 0.471, 23.307], [10.479, 4.053, 17.872], [10.204, 5.738, 19.85], [2.189, 9.221, 22.2], [4.886, 9.067, 19.397], [8.81, 5.723, 23.682], [10.273, 9.094, 19.19], [9.137, 3.907, 19.52], [7.709, 2.315, 20.073], [6.406, 2.223, 15.407], [4.965, 2.262, 19.992], [0.57, 0.56, 14.506], [3.543, 7.553, 19.649], [6.374, 2.21, 18.531], [8.852, 7.466, 21.722], [3.559, 9.219, 23.673], [8.852, 0.467, 21.724], [0.75, 2.222, 23.728], [1.784, 2.129, 14.376], [4.859, 6.031, 19.254], [6.539, 5.53, 18.191], [6.325, 0.474, 21.914], [3.599, 3.968, 21.716], [1.071, 3.971, 21.912], [4.852, 7.471, 23.301], [7.522, 7.597, 17.988], [7.44, 9.222, 22.207], [2.187, 2.222, 22.199], [2.488, 9.255, 20.174], [5.998, 2.222, 23.728], [3.264, 0.73, 14.154], [7.691, 5.666, 19.909], [10.337, 2.256, 19.599], [4.852, 0.47, 23.3], [10.104, 3.971, 23.306], [1.262, 2.359, 18.088], [2.465, 2.235, 19.898], [1.074, 7.47, 21.914], [6.325, 7.473, 21.916], [3.85, 4.011, 19.556], [4.852, 3.971, 23.301], [5.999, 5.721, 23.729], [5.266, 3.877, 18.048], [6.4, 9.375, 18.135], [2.262, 0.292, 18.116], [7.439, 2.222, 22.206], [3.557, 2.219, 23.67], [3.559, 5.722, 23.671], [0.752, 5.72, 23.726], [10.104, 7.47, 23.306], [10.388, 0.936, 17.128], [8.988, 7.515, 19.506], [3.601, 7.467, 21.715], [6.93, 5.735, 16.289], [7.71, 9.131, 20.05], [8.849, 3.97, 21.724], [7.44, 5.722, 22.208], [5.999, 9.224, 23.728], [3.653, 0.466, 19.628], [7.438, 7.848, 14.191], [4.982, 0.731, 18.052], [8.742, 7.099, 15.795], [2.252, 7.444, 18.08], [2.24, 9.37, 13.725], [2.46, 4.1, 18.118], [8.023, 9.31, 10.596], [5.161, 3.069, 11.877], [0.407, 3.563, 14.664], [9.148, 0.44, 19.512], [7.769, 3.774, 17.94], [2.326, 2.185, 16.214], [7.536, 6.169, 13.051], [6.619, 10.444, 13.69], [7.551, 9.008, 12.571], [3.719, 0.316, 16.299], [5.44, 9.229, 16.407], [7.346, 3.934, 15.683], [5.79, 8.793, 14.606]]}, "structure_after_r2SCAN": {"cell_angstrom": [10.5, 10.5, 29.0], "elements": "O O O Si O O Si O O Si Si Si O O Si Si O Si O Si O Si Si Si O O Si O Si O O O Si Si O O Si O O Si O O Si O O O O O O O O O O Si O Si Si O O Si O O O O O O O O Si O O O O Hf Hf O O O O O O O O Hf Hf O O Hf O O O Hf O O O O Hf Hf O O O O Hf O Hf O O O Hf O Hf Hf O O O O O Hf Hf Hf O O O Hf Hf O O Hf O Hf O O O Hf O Hf O O O O Hf O Hf O O Sm O Sm O O O O Sm O O Mg O Mg Sm O Mg Mg", "tags": "011011110011110001000010000011011101011110111101000011001110011110001010212112212221211212111111112222111222212212111221122122111222221121122211111111111111111111", "positions_angstrom": [[9.99, 1.163, 5.468], [6.917, 1.252, 10.856], [10.062, 9.508, 15.988], [6.334, 0.602, 7.258], [9.945, 8.018, 9.442], [5.736, 6.212, 12.478], [6.776, 2.726, 11.542], [1.856, 10.517, 11.752], [8.33, 4.993, 7.961], [7.31, 4.896, 9.225], [0.154, 1.659, 9.328], [4.502, 8.557, 10.028], [5.677, 8.655, 11.221], [0.406, 2.778, 10.483], [10.016, 8.405, 7.849], [2.273, 7.023, 7.078], [2.165, 5.665, 6.18], [4.852, 7.47, 12.171], [5.89, 4.426, 8.544], [10.462, 2.546, 6.258], [2.137, 4.033, 8.25], [7.879, 7.685, 6.035], [10.245, 5.018, 14.001], [8.198, 4.75, 6.344], [9.816, 9.944, 7.348], [5.176, 10.099, 6.706], [4.969, 8.501, 6.928], [7.59, 0.715, 6.24], [7.259, 1.5, 14.29], [7.56, 6.46, 9.774], [8.616, 7.689, 7.473], [0.192, 6.502, 14.42], [0.901, 4.009, 11.398], [8.589, 7.66, 10.335], [2.608, 6.528, 8.603], [7.454, 3.861, 10.517], [9.007, 10.452, 6.023], [10.321, 4.59, 12.393], [2.346, 3.458, 12.194], [7.834, 0.298, 9.94], [10.508, 7.347, 17.494], [3.49, 7.952, 6.484], [10.06, 0.612, 15.64], [8.727, 7.36, 11.88], [9.259, 0.974, 9.739], [8.726, 1.191, 14.956], [8.546, 9.016, 5.271], [7.488, 2.555, 12.984], [6.987, 0.029, 8.623], [0.841, 7.789, 7.128], [8.214, 6.169, 5.501], [1.482, 3.083, 5.897], [3.726, 7.393, 10.927], [3.725, 3.203, 11.181], [6.249, 7.796, 6.19], [5.566, 3.624, 7.146], [2.488, 5.137, 9.388], [4.296, 8.298, 13.462], [1.383, 0.624, 9.263], [2.477, 4.132, 6.665], [10.492, 2.224, 7.84], [3.724, 4.512, 10.227], [3.377, 1.846, 10.419], [3.614, 9.87, 9.829], [2.437, 9.47, 15.849], [5.664, 2.043, 7.458], [4.088, 3.887, 6.517], [4.992, 8.235, 8.517], [2.54, 0.441, 10.398], [6.736, 4.058, 6.097], [1.274, 5.242, 10.431], [9.41, 3.754, 5.914], [3.815, 0.757, 21.62], [1.222, 9.188, 17.417], [2.403, 6.013, 22.105], [8.624, 5.028, 14.326], [7.725, 0.788, 17.924], [9.024, 2.515, 23.585], [9.025, 9.511, 23.586], [2.644, 6.003, 19.998], [1.288, 0.764, 21.82], [6.539, 4.265, 21.82], [0.966, 9.514, 23.632], [1.32, 5.958, 18.333], [10.319, 0.763, 23.212], [10.685, 4.363, 17.754], [10.428, 6.027, 19.763], [2.404, 9.513, 22.105], [5.105, 9.341, 19.374], [9.024, 6.015, 23.587], [10.521, 9.3, 19.121], [9.35, 4.213, 19.422], [7.935, 2.628, 19.972], [6.486, 2.385, 15.412], [5.182, 2.55, 19.922], [0.683, 0.823, 14.443], [3.768, 7.833, 19.571], [6.577, 2.48, 18.469], [9.067, 7.758, 21.628], [3.774, 9.511, 23.578], [9.067, 0.759, 21.629], [0.965, 2.514, 23.633], [1.941, 2.345, 14.288], [5.069, 6.31, 19.164], [6.724, 5.811, 18.104], [6.54, 0.766, 21.82], [3.814, 4.261, 21.622], [1.286, 4.263, 21.817], [5.067, 7.763, 23.207], [7.757, 7.835, 17.903], [7.655, 9.515, 22.113], [2.402, 2.515, 22.105], [2.681, 9.531, 20.063], [6.213, 2.514, 23.633], [3.356, 0.935, 13.963], [7.904, 5.939, 19.815], [10.6, 2.626, 19.523], [5.066, 0.763, 23.205], [10.319, 4.263, 23.211], [1.485, 2.679, 17.967], [2.692, 2.531, 19.774], [1.289, 7.763, 21.819], [6.54, 7.765, 21.822], [4.059, 4.287, 19.467], [5.067, 4.263, 23.206], [6.214, 6.013, 23.634], [5.471, 4.142, 17.965], [6.624, 9.633, 18.12], [2.453, 0.571, 18.016], [7.654, 2.515, 22.112], [3.772, 2.512, 23.576], [3.774, 6.015, 23.577], [0.967, 6.012, 23.632], [10.319, 7.763, 23.211], [10.54, 1.299, 17.042], [9.207, 7.773, 19.434], [3.816, 7.759, 21.62], [7.008, 5.974, 16.183], [7.923, 9.391, 19.947], [9.064, 4.262, 21.629], [7.654, 6.014, 22.114], [6.214, 9.516, 23.633], [3.841, 0.738, 19.536], [7.497, 7.985, 14.091], [5.213, 0.972, 18.018], [8.928, 7.308, 15.707], [2.513, 7.699, 17.976], [2.247, 9.463, 13.639], [2.69, 4.393, 17.999], [8.06, 9.306, 10.556], [5.2, 3.085, 11.815], [0.599, 3.808, 14.634], [9.432, 0.737, 19.386], [7.977, 4.054, 17.813], [2.545, 2.457, 16.102], [7.571, 6.258, 13.068], [6.68, 10.587, 13.73], [7.548, 9.132, 12.517], [4.005, 0.596, 16.145], [5.653, 9.379, 16.415], [7.477, 4.119, 15.709], [5.876, 8.846, 14.633]]}, "notes_on_the_results": {"known_limit": "Where our DFT code holds a lanthanide's 4f shell in the core, it uses pslibrary's PAW files with an added f projector. That projector was set by agreement with VASP, so a repeat in VASP isn't wholly independent. "}, "run_times": ["melt and quench of 2 cells with the learned potential PET-MAD, 64 runs (162 atoms): 2,073 to 5,385 s each on 4 vCPUs (AMD EPYC, Intel Xeon).", "r²SCAN relaxation in our DFT code, 128 runs (162 atoms): 126 to 837 s each on 16 vCPUs (AMD EPYC, Intel Xeon).", "HSE06 single point in our DFT code, 4 runs (162 atoms): 454 to 574 s each on 16 vCPUs (AMD EPYC)."]}